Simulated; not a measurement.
{"formula": "TiTa3Mn4", "space_group": "P4/mmm", "property": "electric field gradients and quadrupole couplings", "method": {"name": "r²SCAN", "program": "dft", "known_error": "In our tests on 74 crystals, none a known magnet or with a U, 83 quadrupole couplings lay typically 10% from the measured ones, but small ones can be far off, and in four salts with nearly degenerate d orbitals Fe's Mössbauer splittings were mostly 1.6 to 3 times too large."}, "notes": ["The gradients are for atoms at rest. Vzz is the tensor's principal value of largest size. A coupling is the size of eQVzz/h, for the isotope's tabulated quadrupole moment Q (Stone, IAEA, INDC(NDS)-0833, 2021). A site's number counts its element's sites in the structure's order.", "Spin–orbit coupling is left out, which can move the gradients at and beside Ta. In our tests it moved some heavy elements' by next to nothing, and Bi's in Bi₂Se₃ by over half.", "The gradients are those of the magnetic state, whose order, uneven filling of the orbitals or slight distortion can give a site a gradient or an asymmetry that the structure's symmetry forbids. Where it makes a site's atoms differ, the largest is given. An NQR line leaves out the hyperfine field of that order, which would split it."], "caution": "Some of these results are doubtful; see the notes after them.", "values": {"sites": {"Ti": {"Vzz_1e21_V_per_m2": -0.61, "asymmetry": 0.0, "isotope": "49Ti", "quadrupole_coupling_size_MHz": 3.67, "highest_NQR_line_MHz": 0.787}, "Ta1": {"Vzz_1e21_V_per_m2": 1.38, "asymmetry": 0.0, "isotope": "181Ta", "quadrupole_coupling_size_MHz": 106, "highest_NQR_line_MHz": 22.7}, "Ta2": {"Vzz_1e21_V_per_m2": 1.45, "asymmetry": 0.0, "isotope": "181Ta", "quadrupole_coupling_size_MHz": 111, "highest_NQR_line_MHz": 23.8}, "Mn1": {"Vzz_1e21_V_per_m2": -0.02}, "Mn2": {"Vzz_1e21_V_per_m2": -0.05, "asymmetry": 0.0, "Vzz_axis": "along c", "isotope": "55Mn", "quadrupole_coupling_size_MHz": 0.36, "highest_NQR_line_MHz": 0.108}}}, "structure": {"cell": {"a": 3.03, "c": 12.092}, "sites": [["Ti", "1a", 0, 0, 0], ["Ta", "1b", 0, 0, 0.5], ["Ta", "2g", 0, 0, 0.2464], ["Mn", "2h", 0.5, 0.5, 0.1241], ["Mn", "2h", 0.5, 0.5, 0.3747]], "relaxed_in": "r²SCAN", "starting_structure": "a calculated one from the Alexandria database"}, "ground_state": {"method": "r²SCAN", "program": "dft", "energy_above_hull_meV_per_atom": 13, "magnetic_order": "ferrimagnetic", "kind_of_order_is_decided_in_this_method": false}, "notes_on_the_results": {"notes": ["At Mn1, a coarser mesh of k-points changes the gradient by 149%.", "At Mn2, a coarser mesh of k-points changes the gradient by 54%.", "By Löwdin's projections, Mn1's d orbitals hold 6.01 electrons, and dxy + dx²−y² − (dxz + dyz)/2 − dz² is −0.01, with z along the axis of Vzz; Mn2's d orbitals hold 5.99 electrons, and dxy + dx²−y² − (dxz + dyz)/2 − dz² is +0.01, with z along the axis of Vzz. These counts move charge from anions to cations, so they compare only between sites with like neighbours, and to about 0.03 electron. A positive imbalance makes Vzz more positive, but uneven p orbitals, which aren't counted, often outweigh it.", "At Ti, Ta1 and Ta2, a coarser mesh of k-points may change the gradient by up to a quarter, or by 0.04 × 10²¹ V/m² where it is small.", "At Mn1 the asymmetry comes out as 0.00, with Vzz along c, and 55Mn's coupling and highest NQR line as 0.155 and 0.046 MHz. Only Vzz is given as a value, and it shows only that the gradient is near zero, since in a metal so small a one may be mostly the k-mesh's noise.", "The remaining notes are on the crystal's structure and ground state.", "The magnetic order is undecided, since the lowest states are too close to rank with confidence. DFT often gives a metal weak moments that the real one lacks, so this one's may not be real."]}, "run_times": {"this_property": ["r²SCAN single point with electric field gradients, 2 runs (8 atoms, spin-polarised): 49 s (1,734 k-points) and 90 s (3,610 k-points) on 16 vCPUs (AMD EPYC).", "r²SCAN single point (8 atoms, 784 k-points, spin-polarised): 95 s on 4 vCPUs (AMD EPYC).", "Together these used 43 vCPU-minutes."]}}